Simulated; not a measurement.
{"formula": "C12H14I2N2Zn", "space_group": "C2/c", "property": "orbital make-up of the electronic states", "method": {"name": "r²SCAN+rVV10, with Löwdin's projections of the states", "program": "our DFT code", "known_error": "In our tests on 61 crystals, our DFT code and VASP agreed within 0.05 eV on a centre and 1 point on a share nine times in ten, but another choice of orbitals often changes a share by 10 to 60% of itself, and typically moves a centre by 0.1 eV, or by 0.3 for an early metal's d and 0.7 for a metal's p."}, "notes": ["Our DFT code projects the states on free atoms' orbitals, made orthogonal by Löwdin's method, and our own script averages over energy, so counts and shares are approximate.", "A shell's centre is the mean energy of the middle 80% of its filled states, over all its element's atoms, and its marks are the means around their 10% and 90% points. Its count includes its share of the bonds, so a formally empty shell has one too.", "What a shell has below the lowest energy that is counted, as in the 2s bands of N, O and F, is left out, so its count can be short.", "In our tests against measurement (in arXiv:1505.05245 and arXiv:2007.11150), r²SCAN put the d states of Zn and Cd 1.6 to 3.2 eV too high.", "Energies are from the valence-band top, and states are counted down to −12 eV, or −17 for Zn 3d. A shell may have gaps between its marks, so its centre is a mean and needn't be a level. Weight in a distant band can pull a mark far out, and the centre too.", "The shares of the highest filled and the lowest empty state are means over any states that are degenerate with them. Those within 0.3 eV can differ, since a flatter band nearby can outweigh that state.", "The rest of the states lies in shells that aren't named, such as most elements' outer s, or in no orbital, as between the atoms. Most metals' empty p shells aren't projected on, so their neighbours' counts and shares take in part of that weight.", "These states are calculated without spin–orbit coupling, which would split I 5p.", "The remaining notes are on the crystal's structure and ground state.", "In a crystal of molecules, the gap in r²SCAN+rVV10 was typically 35 to 45% narrower than by G₀W₀ in our tests."], "structure": {"cell": {"a": 24.411, "b": 5.007, "c": 13.075, "beta": 115.04}, "sites": [["N", "8f", 0.062, 0.1889, 0.2168], ["H", "8f", 0.0433, 0.2325, 0.1324], ["H", "8f", 0.0691, 0.3662, 0.2592], ["H", "8f", 0.0824, 0.206, 0.6017], ["H", "8f", 0.1631, 0.2637, 0.4027], ["H", "8f", 0.1757, 0.4762, 0.6625], ["H", "8f", 0.2366, 0.1225, 0.1566], ["H", "8f", 0.2572, 0.0045, 0.9631], ["Zn", "4e", 0, 0.969, 0.25], ["C", "8f", 0.1177, 0.0447, 0.2488], ["C", "8f", 0.1209, 0.1628, 0.6808], ["C", "8f", 0.1666, 0.1025, 0.3504], ["C", "8f", 0.1734, 0.3136, 0.7153], ["C", "8f", 0.2191, 0.0487, 0.8838], ["C", "8f", 0.2226, 0.258, 0.8169], ["I", "8f", 0.0591, 0.3169, 0.928]], "relaxed_in": "r²SCAN+rVV10", "starting_structure": "a measured one from the Crystallography Open Database"}, "values": {"filled_shells": {"N 2p": {"electrons_per_atom": 4.1, "centre_eV": -6.22, "lower_mark_eV": -9.1, "upper_mark_eV": -1.9}, "H 1s": {"electrons_per_atom": 0.6, "centre_eV": -5.84, "lower_mark_eV": -9.5, "upper_mark_eV": -2.9}, "Zn 3d": {"electrons_per_atom": 10.0, "centre_eV": -5.74, "lower_mark_eV": -6.4, "upper_mark_eV": -4.7}, "C 2p": {"electrons_per_atom": 2.9, "centre_eV": -4.36, "lower_mark_eV": -9.1, "upper_mark_eV": -0.6}, "I 5p": {"electrons_per_atom": 5.6, "centre_eV": -0.92, "lower_mark_eV": -2.4, "upper_mark_eV": -0.3}}, "shares_within_0.3_eV_of_the_valence_band_top_percent": {"C 2p": 58, "I 5p": 32, "N 2p": 7, "Zn 3d": 1, "the rest": 2}, "shares_within_0.3_eV_of_the_conduction_band_bottom_percent": {"C 2p": 80, "I 5p": 2, "H 1s": 1, "the rest": 16}, "shares_of_the_highest_filled_state_percent": {"C 2p": 76, "N 2p": 11, "I 5p": 9, "Zn 3d": 1, "the rest": 2}, "shares_of_the_lowest_empty_state_percent": {"C 2p": 76, "I 5p": 2, "H 1s": 1, "the rest": 21}}, "ground_state": {"method": "r²SCAN+rVV10", "program": "our DFT code", "energy_above_hull_meV_per_atom": 130, "magnetic_order": "none"}, "notes_on_the_results": {"notes": ["The remaining notes are on the crystal's structure and ground state.", "Its volume ends 6% smaller than in the measured structure from which it began. The calculation leaves out thermal and zero-point expansion."]}, "run_times": {"this_property": ["Our DFT code, r²SCAN+rVV10 single point with density of states (62 atoms, 75 k-points, 720-point k-mesh for the density of states): 6.2 min on 16 vCPUs (Intel Xeon)."]}}